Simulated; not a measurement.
{"formula": "InAlAs2", "space_group": "P-4m2", "property": "point defect", "of": {"defect": "As vacancy"}, "method": {"name": "DD-RSH-CAM supercell at one k-point, with the atoms held where r²SCAN+rVV10 left them after a search in PBEsol, and corrected for its size", "program": "VASP 6.6.1, with our DFT code for the band gap and the permittivities, and pydefect 0.10.1 for the correction", "known_error": "Seven anion vacancies' levels were 0.2 eV from measured ones on average."}, "notes": ["Charges from +3 to −3 were calculated, in a supercell of 48 atoms whose images lie 11.0 Å apart. There, at one mean-value k-point, away from Γ, VASP relaxed 19 defect structures with PBEsol, and then, with r²SCAN+rVV10, the best at each charge that the defect held. A relaxation stops, often at its first step in the second functional, once it is predicted to gain under 4 meV more in the first or 8 meV in the second, and that gain is counted. One that runs out of steps may have up to 50 meV left. The size correction (after Kumagai and Oba) uses a static permittivity of 12.1 to 12.3 by axis.", "The remaining notes are on the crystal's structure and ground state.", "The gap in r²SCAN+rVV10 is typically 20 to 30% too narrow, by our tests."], "caution": "The crystal's structure or ground state is in some doubt; see the notes after the results.", "values": {"host_band_gap_eV": 1.68, "stable_charges": [1, -1], "further_charges_may_be_stable": true, "transition_levels": [{"charges": "+1/-1", "above_valence_band_eV": 1.25, "below_conduction_band_eV": 0.42}]}, "structure": {"cell": {"a": 4.144, "c": 5.875}, "sites": [["In", "1a", 0, 0, 0], ["Al", "1c", 0.5, 0.5, 0.5], ["As", "2g", 0, 0.5, 0.2714]], "relaxed_in": "r²SCAN+rVV10", "starting_structure": "a calculated one, made by putting other elements into a structure from the Materials Project or the Crystallography Open Database and relaxing it with the learned potential PET-OMat"}, "ground_state": {"method": "r²SCAN+rVV10", "program": "our DFT code", "energy_above_hull_meV_per_atom": 12, "magnetic_order": "none"}, "notes_on_the_results": {"notes": ["VASP then ran DD-RSH-CAM on seven of the defect's structures and on the perfect cell, with the atoms held. Those are the states that were stable in r²SCAN or might become so, and the hybrid hasn't tested any other charge. The valence-band top is the perfect cell's highest level, moved by r²SCAN's step from its k-point to the true top, and the gap of 1.7 eV is DD-RSH-CAM's by our DFT code. DD-RSH-CAM's share of exact exchange falls from 100% at short range to 10% at long range, which is the inverse of the crystal's electronic permittivity, and is half way between at 0.4 Å.", "As the Fermi level rises through the gap, the defect's charge goes from +1 to −1. (+1/−1) lies 1.25 eV above the valence-band top and 0.42 eV below the conduction-band bottom. It takes more than one electron at once, but there the charge 0 lies 0.02 eV higher, so near that a negative U isn't shown.", "Counting from the valence-band top, the study from r²SCAN+rVV10's energies, in HSE06's gap of 1.5 eV, has (+1/−1) at 1.07 eV. That puts (+1/−1) 0.46 eV below HSE06's conduction-band bottom.", "At a charge of +1, its 2 nearest Al (at first 2.47 Å away) move about 0.5 Å outwards, and its 2 nearest In (at first 2.61 Å away) move about 0.45 Å inwards. At a charge of −1, its 2 nearest Al (at first 2.47 Å away) move about 0.35 Å inwards, and its 2 nearest In (at first 2.61 Å away) move about 0.35 Å inwards.", "The remaining notes are on the crystal's structure and ground state.", "Another structure of this formula, one from Alexandria in space group I-42d, lies 12 meV per atom below the crystal."]}, "run_times": {"this_property": ["Our DFT code, r²SCAN DFPT permittivity and Born charges with their ground state (4 atoms, 216 k-points, 1,000-point k-mesh for the density and further k-points of its own for the field's response): 91 s on 4 vCPUs (AMD EPYC).", "Our DFT code, RPA@r²SCAN dielectric matrix at one q-point with its ground state (4 atoms, 4 k-points, 906 empty bands, 150 eV screening cutoff): 3 s on 16 vCPUs (AMD EPYC).", "Our DFT code, DD-RSH-CAM single point (4 atoms, 245 k-points): 14 s on 16 vCPUs (AMD EPYC).", "Our DFT code, DD-RSH-CAM's screened stand-in single point with band energies (4 atoms, 245 k-points, bands at 4 k-points): 40 s on 16 vCPUs (AMD EPYC).", "Our DFT code, r²SCAN single point, 2 runs (4 atoms): 4 s (96 k-points) and 5 s (392 k-points) on 4 vCPUs (AMD EPYC).", "Our DFT code, r²SCAN single point with band energies, 3 runs (4 atoms): from 3 s (96 k-points, bands at 14 k-points) to 5 s (96 k-points, bands at 78 k-points) on 4 vCPUs (AMD EPYC), summing to 12 s.", "Our DFT code, HSE06 single point with band energies (4 atoms, 245 k-points, bands at 4 k-points): 38 s on 16 vCPUs (AMD EPYC).", "Our DFT code, r²SCAN DFPT Γ-point phonons, permittivity and Born charges with their ground state (4 atoms, 216 k-points, 1,000-point k-mesh for the density and further k-points of its own for the field's response): 79 s on 4 vCPUs (Intel Xeon 6975P-C).", "pydefect, finite-size charge corrections, 28 runs: 2 to 3 s each on 4 vCPUs, summing to 62 s.", "Its runs, timed or not, include those on the perfect crystal, and the semilocal search for the defect's structures."]}}